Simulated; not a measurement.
{"series": "Binding of C₂H₈N₂, to give M(I) with 1 × ethylenediamine, at a net charge of +1", "what_changes": "the element M", "about": "These values are gathered from the members' own records, and the series may have further members that aren't given here. A pair of members is compared in the methods that have both. The methods disagree on it if two put it in opposite orders, each by more than any stated margin, and it's otherwise too close to tell if one is within that margin. Signs are counted likewise. A percentage is null where the mean size is within the margin. Agreement between methods doesn't show that they're right.", "quantities": [{"quantity": "log₁₀ K of binding, with 12 outer waters", "methods_and_checks": ["Single points in def2-TZVPD and SMD water, with any CCSD(T) in a local approximation (DLPNO) and near its basis limit, on B3LYP-D4's structures and vibrations of the lowest forms that a learned potential proposed, at 25 °C. Any CCSD(T) has ωB97M-V's outer waters. All methods share their arrangements, which scatter by about 6 kJ/mol a solute, so small differences between members may be chance. Against 553 binding constants that were measured, or follow from measured constants, ωB97M-V's values with 12 outer waters were 2.5 powers of ten off on average (50% of their mean size), with a mean error of +1.8. The other methods' average misses were: PBE0-D3(BJ) 3.3, r²SCAN-D4 2.9, CCSD(T) 2.5 (on 131). Between like-charged cases that differ only in the ion or the ligand, the 2741 changes were off by 67% of their measured mean size, and 92% of the 1754 of a power of ten or more had the right sign. Within one oxidation state, the 2708 changes were off by 67% of their measured mean size, and 92% of the 1736 of a power of ten or more had the right sign. The check of ωB97M-V, whose marks were 2 powers of ten, 50% and 85%, was missed."], "members": [{"member": "Cu", "note": "[Cu(H₂O)₄]⁺ + C₂H₈N₂ ⇌ [Cu(C₂H₈N₂)(H₂O)]⁺ + 3 H₂O. Its record lists a doubt.", "ωB97M-V": 7.7, "PBE0-D3(BJ)": 8.1, "r²SCAN-D4": 7.7, "CCSD(T)": 10.3}, {"member": "Ag", "note": "[Ag(H₂O)₄]⁺ + C₂H₈N₂ ⇌ [Ag(C₂H₈N₂)(H₂O)₂]⁺ + 2 H₂O. Its record lists a doubt.", "ωB97M-V": 4.8, "PBE0-D3(BJ)": 5.3, "r²SCAN-D4": 4.1}, {"member": "Au", "note": "[Au(H₂O)₂]⁺ + C₂H₈N₂ ⇌ [Au(C₂H₉N₂)(OH)]⁺ + H₂O. Its record lists a doubt.", "ωB97M-V": 16.0, "PBE0-D3(BJ)": 15.8, "r²SCAN-D4": 16.2, "CCSD(T)": 19.6}], "agreement": {"margin": 0.5, "all methods": {"on_each_member's_sign": {"agree": 3, "disagree": 0}, "on_each_pair's_order": {"agree": 3, "disagree": 0}}, "PBE0-D3(BJ) against ωB97M-V": {"on_each_member's_sign": {"agree": 3, "disagree": 0}, "on_each_pair's_order": {"agree": 3, "disagree": 0}, "mean_difference": 0.233, "mean_absolute_difference_as_percent_of_the_mean_size": 3.9, "mean_absolute_difference_in_changes_between_members_as_percent_of_their_mean_size": 6.2}, "r²SCAN-D4 against ωB97M-V": {"on_each_member's_sign": {"agree": 3, "disagree": 0}, "on_each_pair's_order": {"agree": 3, "disagree": 0}, "mean_difference": -0.167, "mean_absolute_difference_as_percent_of_the_mean_size": 3.2, "mean_absolute_difference_in_changes_between_members_as_percent_of_their_mean_size": 8.0}, "CCSD(T) against ωB97M-V": {"on_each_member's_sign": {"agree": 2, "disagree": 0}, "on_each_pair's_order": {"agree": 1, "disagree": 0}, "mean_difference": 3.1, "mean_absolute_difference_as_percent_of_the_mean_size": 26.2, "mean_absolute_difference_in_changes_between_members_as_percent_of_their_mean_size": 12.0}}}, {"quantity": "log₁₀ K of binding, with no outer waters", "methods_and_checks": ["Single points in def2-TZVPD and SMD water, with any CCSD(T) in a local approximation (DLPNO) and near its basis limit, on B3LYP-D4's structures and vibrations of the lowest forms that a learned potential proposed, at 25 °C. Each species' form was chosen by ωB97M-V, allowing for outer waters, and so needn't be its lowest without them, or in another method. Against 553 binding constants that were measured, or follow from measured constants, ωB97M-V's values with no outer waters were 9.3 powers of ten off on average (185% of their mean size), with a mean error of +9.3. The other methods' average misses were: PBE0-D3(BJ) 10.0, r²SCAN-D4 10.1, LC-ωPBE-D3(BJ) 10.4, CCSD(T) 9.1 (on 188). Between like-charged cases that differ only in the ion or the ligand, the 2741 changes were off by 121% of their measured mean size, and 93% of the 1754 of a power of ten or more had the right sign. Within one oxidation state, the 2708 changes were off by 120% of their measured mean size, and 93% of the 1736 of a power of ten or more had the right sign. The check of ωB97M-V, whose marks were 2 powers of ten, 50% and 85%, was missed."], "members": [{"member": "Cu", "note": "[Cu(H₂O)₄]⁺ + C₂H₈N₂ ⇌ [Cu(C₂H₈N₂)(H₂O)]⁺ + 3 H₂O. Its record lists a doubt.", "ωB97M-V": 11.9, "PBE0-D3(BJ)": 13.0, "r²SCAN-D4": 12.9, "LC-ωPBE-D3(BJ)": 14.7, "CCSD(T)": 14.5}, {"member": "Ag", "note": "[Ag(H₂O)₅]⁺ + C₂H₈N₂ ⇌ [Ag(C₂H₈N₂)(H₂O)₂]⁺ + 3 H₂O. Its record lists a doubt.", "ωB97M-V": 9.0, "PBE0-D3(BJ)": 10.3, "r²SCAN-D4": 9.3, "LC-ωPBE-D3(BJ)": 11.2, "CCSD(T)": 10.5}, {"member": "Au", "note": "[Au(H₂O)₂]⁺ + C₂H₈N₂ ⇌ [Au(C₂H₉N₂)(OH)]⁺ + H₂O. Its record lists a doubt.", "ωB97M-V": 16.1, "PBE0-D3(BJ)": 19.5, "r²SCAN-D4": 20.6, "LC-ωPBE-D3(BJ)": 18.3, "CCSD(T)": 19.7}], "agreement": {"margin": 0.5, "all methods": {"on_each_member's_sign": {"agree": 3, "disagree": 0}, "on_each_pair's_order": {"agree": 3, "disagree": 0}}, "PBE0-D3(BJ) against ωB97M-V": {"on_each_member's_sign": {"agree": 3, "disagree": 0}, "on_each_pair's_order": {"agree": 3, "disagree": 0}, "mean_difference": 1.93, "mean_absolute_difference_as_percent_of_the_mean_size": 15.7, "mean_absolute_difference_in_changes_between_members_as_percent_of_their_mean_size": 32.4}, "r²SCAN-D4 against ωB97M-V": {"on_each_member's_sign": {"agree": 3, "disagree": 0}, "on_each_pair's_order": {"agree": 3, "disagree": 0}, "mean_difference": 1.93, "mean_absolute_difference_as_percent_of_the_mean_size": 15.7, "mean_absolute_difference_in_changes_between_members_as_percent_of_their_mean_size": 59.2}, "LC-ωPBE-D3(BJ) against ωB97M-V": {"on_each_member's_sign": {"agree": 3, "disagree": 0}, "on_each_pair's_order": {"agree": 3, "disagree": 0}, "mean_difference": 2.4, "mean_absolute_difference_as_percent_of_the_mean_size": 19.5, "mean_absolute_difference_in_changes_between_members_as_percent_of_their_mean_size": 8.5}, "CCSD(T) against ωB97M-V": {"on_each_member's_sign": {"agree": 3, "disagree": 0}, "on_each_pair's_order": {"agree": 3, "disagree": 0}, "mean_difference": 2.57, "mean_absolute_difference_as_percent_of_the_mean_size": 20.8, "mean_absolute_difference_in_changes_between_members_as_percent_of_their_mean_size": 29.6}}}, {"quantity": "the product's shortest bond from the centre to that ligand, in Å", "methods_and_checks": ["B3LYP-D4 in C-PCM water, with no outer waters. Each species' form was chosen by ωB97M-V, allowing for outer waters, and so needn't be its lowest without them, or in another method."], "members": [{"member": "Cu", "note": "In [Cu(C₂H₈N₂)(H₂O)]⁺.", "B3LYP-D4": 2.081}, {"member": "Ag", "note": "In [Ag(C₂H₈N₂)(H₂O)₂]⁺.", "B3LYP-D4": 2.354}, {"member": "Au", "note": "In [Au(C₂H₉N₂)(OH)]⁺.", "B3LYP-D4": 2.077}]}]}